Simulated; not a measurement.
{"formula": "Ca2YMg9", "space_group": "R-3m", "property": "relaxed structure and formation energy", "method": {"name": "r²SCAN", "program": "dft", "known_error": "On alloys and other crystals with few anions or none in our tests, it missed measured formation enthalpies by 0.05 eV per atom and volumes by 1.5% on average. Its competing phases and elements may have used any of our builds. Put on one zero, their energies agreed within 0.13 meV per atom in nine of ten, but about one magnetic run in fifty ended in another state."}, "notes": ["A learned potential took the relaxation's first steps, and DFT finished it. No distortion of lower symmetry was looked for, except any that an order of spins or orbitals brings, so the crystal may be unstable against one.", "The hull is built from a list of measured and predicted phases of these elements, in the same method. Most of those were relaxed by a learned potential and then loosely by DFT, which in a few left the potential's cell as it was.", "In our tests the cohesive energies of 22 transition metals missed by 0.4 eV per atom on average, and a compound carries its elements' errors in proportion.", "The states at the Fermi level are averaged over about 0.1 eV.", "A label such as Mg1 counts that element's sites, in the structure's order.", "The formation energy is relative to fcc Ca, hcp Y (ferromagnetic in r²SCAN, unlike the real metal; the moments lower that metal by about 40 meV per Y atom) and hcp Mg.", "Our list of phases has no other structure of this formula, so none was compared."], "values": {"formation_energy_eV_per_atom": -0.065, "energy_above_hull_meV_per_atom": 35, "cohesive_energy_eV_per_atom": 2.04, "band_gap_eV": 0.0, "states_at_fermi_level_per_eV_per_atom": 0.56, "unenhanced_sommerfeld_coefficient_mJ_per_K2_per_mol_of_atoms": 1.33, "density_g_per_cm3": 2.03, "volume_Å3_per_atom": 26.49, "magnetic_order": "none", "dimensions_of_bonding": 3, "is_polar": false, "nearest_neighbours_Å": {"Mg–Mg": 3.0, "Ca–Mg": 3.52, "Y–Mg": 3.53}, "neighbours": {"Ca": "12 Mg (6 at 3.52, 3 at 3.60 and 3 at 3.68 Å), 3 Ca at 3.83 Å and 1 Y at 4.18 Å", "Y": "18 Mg (6 at 3.53 and 12 at 3.90 Å) and 2 Ca at 4.18 Å", "Mg1": "6 Mg at 3.06 Å and 6 Ca at 3.60 Å [icosahedron]", "Mg2": "9 Mg (6 at 3.00 and 3 at 3.53 Å) and 3 Y at 3.53 Å", "Mg3": "7 Mg at 3.00 to 3.08 Å, 3 Ca (2 at 3.52 and 1 at 3.68 Å) and 2 Y at 3.90 Å [icosahedron]"}, "lowest_mixture_of_other_formulas": [{"formula": "CaMg2", "space_group": "P6_3/mmc", "share_of_atoms": 0.5, "formation_energy_eV_per_atom": -0.131, "structure_is_from": "the Materials Project"}, {"formula": "Y2Mg7", "space_group": "Cmcm", "share_of_atoms": 0.375, "formation_energy_eV_per_atom": -0.092, "structure_is_by_analogy": true}, {"formula": "Mg", "share_of_atoms": 0.125}], "energy_above_that_mixture_meV_per_atom": 35}, "structure": {"cell": {"a": 6.109, "c": 29.507}, "sites": [["Ca", "6c", 0, 0, 0.1415], ["Y", "3a", 0, 0, 0], ["Mg", "3b", 0, 0, 0.5], ["Mg", "6c", 0, 0, 0.3336], ["Mg", "18h", 0.1654, 0.8346, 0.2511]], "relaxed_in": "r²SCAN", "before_relaxation": {"source": "a calculated one from the Alexandria database", "space_group": "R-3m", "cell": {"a": 6.115, "c": 29.596}, "sites": [["Ca", "6c", 0, 0, 0.1417], ["Y", "3a", 0, 0, 0], ["Mg", "3b", 0, 0, 0.5], ["Mg", "6c", 0, 0, 0.3336], ["Mg", "18h", 0.1655, 0.8345, 0.2512]]}}, "notes_on_the_results": {"notes": ["No moments survive from a start with parallel spins."]}, "run_times": {"relaxation_and_ground_state": ["The learned potential PET-MAD, first guess at the structure, which DFT may not use (12 atoms): 10 s on 4 vCPUs (Intel Xeon).", "r²SCAN single point, 4 runs (12 atoms): from 7 s (108 k-points, light settings) to 20 s (256 k-points) on 4 vCPUs (AMD EPYC), summing to 62 s.", "r²SCAN relaxation, 2 runs (12 atoms): 9 s (108 k-points, 5 steps) and 13 s (256 k-points, 4 steps) on 16 vCPUs (AMD EPYC).", "r²SCAN single point with band energies (12 atoms, 196 k-points, bands at 98 k-points): 15 s on 16 vCPUs (AMD EPYC).", "Together these used 15 vCPU-minutes."]}}